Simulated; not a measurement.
{"formula": "CdSiP2", "space_group": "I-42d", "property": "the elastic constants, and the bulk, shear and Young's moduli", "method": {"name": "small strains, starting from the crystal as relaxed in MS2", "program": "VASP 6.6.1", "run_in": "MS2", "as_run": ["VASP strained the relaxed crystal, in MS2."], "in_general": "The cell is strained slightly along each independent direction, its atoms are relaxed, and the elastic constants are read from the stresses, in the ground state's own method and magnetic order. The moduli are Hill's means for a dense polycrystal at 0 K. They say how a perfect crystal gives at first, and nothing of when it yields or breaks. Our DFT code, VASP or ABINIT gives the forces and stresses, and our own scripts fit the constants to them. Outside our DFT code they also relax the atoms, and they correct VASP's stress for its cutoff."}, "notes": ["VASP strained the relaxed crystal, in MS2."], "values": {"bulk_modulus_in_GPa": 86, "shear_modulus_in_GPa": 43, "Young's_modulus_in_GPa": 109}, "structure": {"cell": {"a": 5.676, "c": 10.448}, "sites": [["Cd", "4a", 0, 0, 0], ["Si", "4b", 0, 0, 0.5], ["P", "8d", 0.2967, 0.25, 0.125]], "relaxed_in": "MS2", "starting_structure": "a calculated one from the Open Quantum Materials Database"}, "notes_on_the_results": {"notes": ["Elastic constants in GPa (atoms relaxed under strains of about 1%, x along a and y in the plane of a and b): C₁₁ = 129, C₁₂ = 61.9, C₁₃ = 69.0, C₃₃ = 112, C₄₄ = 57.3, C₆₆ = 54.9.", "A polycrystal, by Hill's mean: bulk modulus 85.6 GPa, shear modulus 42.5 GPa, Young's modulus 109 GPa, Poisson's ratio 0.29."]}, "run_times": {"this_calculation": ["The learned potential PET-OMat, finite-difference Hessian to precondition DFT's relaxation, 5 runs (8 atoms): 9 to 15 s each on 4 vCPUs (AMD EPYC), summing to 64 s.", "VASP, MS2 relaxation in a fixed cell for the elastic constants, 4 runs (8 atoms, 5×5×5 k-mesh, 3 steps): 1.8 to 2.6 min each on 16 vCPUs (AMD EPYC), summing to 8.6 min.", "VASP, MS2 relaxation in a fixed cell for the elastic constants (8 atoms, 5×5×5 k-mesh, 1 step): 76 s on 4 vCPUs (Intel Xeon).", "Together these used 2.4 vCPU-hours."]}}